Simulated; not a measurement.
{"property": "hyperfine couplings of a paramagnetic defect, as ESR and ENDOR would see them", "host": "germanium", "formula": "Ge", "defect": "P on a site of Ge next to a vacancy of Ge", "symbol": "P_Ge–v_Ge", "charge": -2, "spin_S": "1/2", "method": "Every coupling is calculated by DFT, and not measured, in the plane-wave PAW program VASP 6.6.1 (a patched build), with the tensors as in Szász, Hornos, Marsman and Gali (Phys. Rev. B 88, 075202). Each is under its method's name: the screened hybrid HSE06; DD-PBE0, an unscreened hybrid with a share of 1/ε∞ = 0.065 of exact exchange (with ε∞ from HSE06 in our DFT code); the meta-GGA r²SCAN; or the GGA PBEsol. With less exact exchange a trapped carrier tends to spread further. The cell has 216 sites, on the measured lattice (at 298 K, doi:10.1107/S0021889875010965), with one mean-value k-point, a cutoff of 280 eV and the PAW files Ge_GW and P_GW. The starting structure and the spin came from an earlier search over sites, shapes and spins, in r²SCAN and HSE06 in our DFT code. HSE06 relaxed it at that spin, aiming at forces under 0.05 eV/Å. Each method was then made self-consistent at that one structure and spin, from HSE06's orbitals. To show the one k-point's error, which is probably smaller in the hybrids, PBEsol was also run on a 2×2×2 Monkhorst–Pack mesh. It leaves out the frozen core's polarisation at Ge and P. No quadrupole coupling is given for Ge, as the field gradient there depends too much on the PAW file or on spin–orbit coupling. The calculation is scalar-relativistic, with no spin–orbit coupling, and so has no g shift and no orbital term. It has no vibrations either. Nuclear spins, moments and abundances are from EasySpin's table, after Stone (IAEA INDC(NDS)-0658 and 0650).", "lab_check": "For nuclei other than transition-metal guests' own, the method passed its check against 73 measured couplings of 45 centres: HSE06's median error in a coupling's size was 7%, with 65 within 30%. DD-PBE0's was 7%, r²SCAN's 10% and PBEsol's 19%. HSE06's median error in 16 measured quadrupole couplings' sizes was 8%, and 58 of 71 centres had the point group of their source's model. Signs weren't checked, and many of the measured values were read from abstracts or from others' tables. Another 8 measured centres have no finished calculation.", "known_error": "In tests in HSE06 on a few centres, the largest coupling of the atom with the most spin changed by up to 7% in a cell twice as large (5 centres, in SiC, AlN, Si₃N₄ and HfO₂), by up to 3% with a higher cutoff and finer grids (9 centres), and by under 1% when relaxed further (10). In the first two of those tests, weaker couplings changed by up to 11% and 6%. All of those were at the Γ point. For five more centres in smaller cells of InGaZnO₄, In₂O₃ and ZnO, three of them at a mean-value point, the higher cutoff and finer grids changed none by over 4%. In narrower gaps the spin reaches further, and the errors are larger: for Se⁺ in Si, in PBEsol, 512 sites on a mesh changed the nearest Si's coupling by about 20%, and a weaker one by over a factor of two. Each PAW file was tested on a few small radicals or free ions, against all-electron X2C in PySCF in the same functional, with the coupling's operator by our own code. Each isotope below has VASP's error in a for the worst test with s-like spin, and for the worst with pure p or d spin, whose a comes from polarisation alone, where there was such a test. Those errors are percentages of the all-electron HSE06 value, and a positive one lies on the side away from zero. With p or d spin, much of r²SCAN's and PBEsol's difference from HSE06 in a is this error in the core's treatment, so b and the atoms' spins compare the functionals more fairly. The field gradients weren't tested in that way. Quadrupole couplings of B, Zn, Ga, Ge and In may be somewhat off. Searching 61 defects again, with three times the random moves, found a lower state at 7 of their 183 stable charges (4%).", "definitions": "Couplings are for H = S·A·I, with the state's whole spin S, and include the sign of the isotope's magnetic moment. The isotropic part a is the contact term. The axial part b is half of the dipolar principal value of largest size, so an axial tensor has a + 2b along its axis and a − b across it. At g = 2, 28.0 MHz splits a line by 1 mT. Vzz is the electric field gradient's principal value of largest size, and η is |Vxx − Vyy|/|Vzz|. In the methods other than HSE06, b and Vzz are from the principal values whose axes lie nearest to HSE06's. An atom's spin is the net spin, in electrons, of all the space that is nearer to it than to any other atom, so a vacancy's is shared among its neighbours. The parts by angular momentum are those within its PAW sphere, which misses much of a diffuse orbital and can take in some of a neighbour's. Places are in Å from the defect's middle. They and the axes are in the Cartesian frame of the primitive cell below. A small v is a vacancy.", "notes": ["In HSE06 16% of the net spin lies on the half of the cell's atoms that are furthest from the defect and from its main spins, so its couplings probably depend on the cell's size.", "In PBEsol on the mesh a level is partly filled, or a filled one lies above an empty one, so there the state isn't a gapped ground state at this spin.", "In PBEsol the largest coupling of the atom with the most spin differs between the one k-point and the mesh by 22% of the larger, so the other methods' values may be rough too."], "structure_in_HSE06": {"in_words": "One P lies on a 4-fold site of Ge, with 3 Ge at 2.38 Å. A 4-fold site of Ge is empty, 2.35 Å from the P.", "atoms_as_element_x_y_z_spin": ["P -0.68 0.69 0.68 0.01", "Ge 1.81 0.41 -1.81 0.01", "Ge 1.82 -1.92 0.41 0.17", "Ge -0.41 -1.93 -1.82 0.17", "Ge -2.11 2.11 -0.57 0.00", "Ge 0.57 2.11 2.11 0.00", "Ge -2.10 -0.58 2.10 0.00"]}, "spin_on_all_atoms_by_element": {"HSE06": {"Ge": 0.99, "P": 0.01}, "DD-PBE0": {"Ge": 0.99, "P": 0.01}, "r²SCAN": {"Ge": 0.99, "P": 0.01}, "PBEsol": {"Ge": 0.99, "P": 0.01}, "PBEsol on the mesh": {"Ge": 0.99, "P": 0.01}}, "isotopes": {"³¹P": {"I": "1/2", "γ/2π_MHz/T": 17.251, "natural_abundance_percent": 100.0, "tests_on_radicals": {"with s-like spin": {"all_electron_a_in_HSE06_MHz": 1159, "VASP's_error_percent": {"HSE06": 2, "r²SCAN": -4, "PBEsol": 3}}, "with pure p spin": {"all_electron_a_in_HSE06_MHz": 131, "VASP's_error_percent": {"HSE06": 14, "r²SCAN": -21, "PBEsol": 31}}, "VASP's_error_in_b_in_HSE06_percent": -1}}, "⁷³Ge": {"I": "9/2", "γ/2π_MHz/T": -1.49, "Q_barn": -0.19, "natural_abundance_percent": 7.73, "tests_on_radicals": {"with s-like spin": {"all_electron_a_in_HSE06_MHz": -209, "VASP's_error_percent": {"HSE06": 1, "r²SCAN": -2, "PBEsol": 1}}, "with pure p spin": {"all_electron_a_in_HSE06_MHz": -60.2, "VASP's_error_percent": {"HSE06": -3, "r²SCAN": -14, "PBEsol": 0}}, "VASP's_error_in_b_in_HSE06_percent": 1}}}, "about_the_shells": "No symmetry was imposed on the runs. The approximate point group has those of the crystal's operations that keep the nearby atoms within 0.07 Å (0.2 Å in a flexible network, if its bonds match), and the main spins and their couplings within 15%, in HSE06 or on a mesh if one was run. Spins and tensors are averaged over it, since the supercell and its k-point often have less symmetry than the defect. Where they split like nuclei by more than that, the group found is too low. A shell is the nuclei of one element that lie about as far from the defect's middle and whose principal values match within about 5% of the largest, by symmetry or by chance. Its values are their mean, and its place, neighbours and axis are those of one of them. Only the defect's own atoms, those with the most spin and the most strongly coupled are given, and none that lies nearly as close to the defect's image in the next cell. The values are for one frozen structure, whose spin can be gathered on fewer atoms than ESR finds. A real centre that hops or tunnels between like distortions shows their average, and one on another of the host's sites may differ.", "approximate_point_group": "Cs", "shells": [{"nucleus": "³¹P", "count": 1, "role": "the defect's own", "place_Å": "-0.68 0.69 0.68", "from_the_nearest_atom_with_the_most_spin_Å": 3.62, "neighbours": "3 Ge at 2.38 Å", "spin_on_each_atom": {"HSE06": 0.006, "DD-PBE0": 0.006, "r²SCAN": 0.005, "PBEsol": 0.006, "PBEsol on the mesh": 0.006}, "spin_in_its_sphere_in_HSE06": {"d": 0.001}, "isotropic_a_MHz": {"HSE06": -7.63, "DD-PBE0": -4.21, "r²SCAN": 1.83, "PBEsol": -3.17, "PBEsol on the mesh": -3.83}, "axial_b_MHz": {"HSE06": 0.6, "DD-PBE0": 1.04, "r²SCAN": 0.74, "PBEsol": 1.33, "PBEsol on the mesh": 0.29}, "principal_values_in_HSE06_MHz": [-8.53, -7.95, -6.42], "axis_of_b_in_HSE06": "0.71 0.00 0.71"}, {"nucleus": "⁷³Ge", "count": 2, "role": "the one with the most spin in HSE06", "place_Å": "-0.41 -1.93 -1.82", "neighbours": "3 Ge at 2.48 to 2.53 Å", "spin_on_each_atom": {"HSE06": 0.165, "DD-PBE0": 0.133, "r²SCAN": 0.15, "PBEsol": 0.113, "PBEsol on the mesh": 0.093}, "spin_in_its_sphere_in_HSE06": {"s": 0.05, "p": 0.06}, "isotropic_a_MHz": {"HSE06": -185, "DD-PBE0": -145, "r²SCAN": -165, "PBEsol": -124, "PBEsol on the mesh": -95.6}, "axial_b_MHz": {"HSE06": -6.51, "DD-PBE0": -5.02, "r²SCAN": -6.05, "PBEsol": -4.08, "PBEsol on the mesh": -3.27}, "principal_values_in_HSE06_MHz": [-198, -179, -177], "axis_of_b_in_HSE06": "0.56 0.59 0.58"}, {"nucleus": "⁷³Ge", "count": 2, "place_Å": "3.38 -0.73 2.01", "from_the_nearest_atom_with_the_most_spin_Å": 2.53, "neighbours": "4 Ge at 2.46 to 2.53 Å", "spin_on_each_atom": {"HSE06": 0.07, "DD-PBE0": 0.06, "r²SCAN": 0.066, "PBEsol": 0.054, "PBEsol on the mesh": 0.038}, "spin_in_its_sphere_in_HSE06": {"s": 0.008, "p": 0.032, "d": 0.002}, "isotropic_a_MHz": {"HSE06": -28.6, "DD-PBE0": -23.4, "r²SCAN": -27.9, "PBEsol": -21.2, "PBEsol on the mesh": -14.7}, "axial_b_MHz": {"HSE06": -3.55, "DD-PBE0": -3.02, "r²SCAN": -3.4, "PBEsol": -2.65, "PBEsol on the mesh": -1.73}, "principal_values_in_HSE06_MHz": [-35.7, -25.4, -24.6], "axis_of_b_in_HSE06": "0.60 0.51 0.62"}, {"nucleus": "⁷³Ge", "count": 2, "place_Å": "-3.50 -2.08 -4.85", "from_the_nearest_atom_with_the_most_spin_Å": 4.33, "neighbours": "4 Ge at 2.45 to 2.49 Å", "spin_on_each_atom": {"HSE06": 0.037, "DD-PBE0": 0.034, "r²SCAN": 0.036, "PBEsol": 0.031, "PBEsol on the mesh": 0.022}, "spin_in_its_sphere_in_HSE06": {"s": 0.003, "p": 0.019, "d": 0.001}, "isotropic_a_MHz": {"HSE06": -9.9, "DD-PBE0": -7.8, "r²SCAN": -10.3, "PBEsol": -7.17, "PBEsol on the mesh": -5.3}, "axial_b_MHz": {"HSE06": -2.19, "DD-PBE0": -1.97, "r²SCAN": -2.16, "PBEsol": -1.78, "PBEsol on the mesh": -1.16}, "principal_values_in_HSE06_MHz": [-14.3, -7.87, -7.55], "axis_of_b_in_HSE06": "0.61 0.48 0.63"}, {"nucleus": "⁷³Ge", "count": 2, "place_Å": "0.77 2.04 -3.41", "from_the_nearest_atom_with_the_most_spin_Å": 4.43, "neighbours": "4 Ge at 2.46 to 2.51 Å", "spin_on_each_atom": {"HSE06": 0.014, "DD-PBE0": 0.014, "r²SCAN": 0.016, "PBEsol": 0.014, "PBEsol on the mesh": 0.021}, "spin_in_its_sphere_in_HSE06": {"s": 0.002, "p": 0.007}, "isotropic_a_MHz": {"HSE06": -7.46, "DD-PBE0": -6.54, "r²SCAN": -8.34, "PBEsol": -6.3, "PBEsol on the mesh": -6.81}, "axial_b_MHz": {"HSE06": -0.86, "DD-PBE0": -0.86, "r²SCAN": -0.93, "PBEsol": -0.84, "PBEsol on the mesh": -1.05}, "principal_values_in_HSE06_MHz": [-9.18, -6.62, -6.57], "axis_of_b_in_HSE06": "0.68 -0.42 0.59"}, {"nucleus": "⁷³Ge", "count": 2, "place_Å": "4.89 -4.90 0.72", "from_the_nearest_atom_with_the_most_spin_Å": 4.29, "neighbours": "4 Ge at 2.45 to 2.46 Å", "spin_on_each_atom": {"HSE06": 0.02, "DD-PBE0": 0.019, "r²SCAN": 0.02, "PBEsol": 0.019, "PBEsol on the mesh": 0.015}, "spin_in_its_sphere_in_HSE06": {"s": 0.002, "p": 0.011}, "isotropic_a_MHz": {"HSE06": -4.84, "DD-PBE0": -4.25, "r²SCAN": -5.2, "PBEsol": -4.2, "PBEsol on the mesh": -3.38}, "axial_b_MHz": {"HSE06": -1.22, "DD-PBE0": -1.2, "r²SCAN": -1.25, "PBEsol": -1.13, "PBEsol on the mesh": -0.85}, "principal_values_in_HSE06_MHz": [-7.29, -3.68, -3.56], "axis_of_b_in_HSE06": "0.66 -0.48 0.58"}, {"nucleus": "⁷³Ge", "count": 2, "place_Å": "2.07 -4.90 3.53", "from_the_nearest_atom_with_the_most_spin_Å": 4.32, "neighbours": "4 Ge at 2.45 to 2.46 Å", "spin_on_each_atom": {"HSE06": 0.017, "DD-PBE0": 0.016, "r²SCAN": 0.017, "PBEsol": 0.015, "PBEsol on the mesh": 0.015}, "spin_in_its_sphere_in_HSE06": {"s": 0.001, "p": 0.009}, "isotropic_a_MHz": {"HSE06": -4.35, "DD-PBE0": -3.92, "r²SCAN": -4.61, "PBEsol": -3.82, "PBEsol on the mesh": -3.08}, "axial_b_MHz": {"HSE06": -1.02, "DD-PBE0": -0.97, "r²SCAN": -1.02, "PBEsol": -0.9, "PBEsol on the mesh": -0.88}, "principal_values_in_HSE06_MHz": [-6.38, -3.37, -3.3], "axis_of_b_in_HSE06": "0.65 -0.48 0.58"}], "agreement_between_methods": {"about": "Each is against HSE06. The overlap is 1 − Σ|s − s′|/Σ(|s| + |s′|) over all atoms, and is 1 where their spins are the same. The counts and the mean are over the shells above that have a principal value of 5 MHz or more in HSE06, and the mean is of the changes' sizes, in the principal value whose axis lies nearest to that of HSE06's largest.", "DD-PBE0": {"overlap_of_the_atoms'_spins": 0.9, "shells_with_the_same_sign_of_a": "7 of 7", "same_strongest_shell": true, "mean_change_in_the_largest_principal_value_percent": 17}, "r²SCAN": {"overlap_of_the_atoms'_spins": 0.94, "shells_with_the_same_sign_of_a": "6 of 7", "same_strongest_shell": true, "mean_change_in_the_largest_principal_value_percent": 21}, "PBEsol": {"overlap_of_the_atoms'_spins": 0.84, "shells_with_the_same_sign_of_a": "7 of 7", "same_strongest_shell": true, "mean_change_in_the_largest_principal_value_percent": 24}}, "host_crystal": {"space_group": "Fd-3m", "primitive_cell_Å": ["0.0000 2.8289 -2.8289", "-2.8285 -2.8288 0.0000", "0.0000 2.8289 2.8289"], "supercell_matrix": [[3, 6, 3], [3, 0, 3], [3, 0, -3]], "nearest_image_Å": 17}, "run_times": ["a rough start in PBEsol or PBEsol+U, an HSE06 relaxation, and the couplings in HSE06 and then in the three other methods, and in PBEsol on a mesh, in VASP (215 atoms): 6,945 s on 32 vCPUs (AMD EPYC)."]}